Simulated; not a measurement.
{"formula": "La4Ir2Zn", "space_group": "Cm", "property": "electric field gradients and quadrupole couplings", "method": {"name": "r²SCAN", "program": "dft", "known_error": "These runs use's own PAW data, which differ from the ground state's."}, "notes": ["The gradients are for atoms at rest. Vzz is the tensor's principal value of largest size. A coupling is the size of eQVzz/h, for the isotope's tabulated quadrupole moment Q (Stone, IAEA, INDC(NDS)-0833, 2021). A site's number counts its element's sites in the structure's order.", "Spin–orbit coupling is left out, which can move the gradients at and beside Ir. In our tests it moved some heavy elements' by next to nothing, and Bi's in Bi₂Se₃ by over half."], "caution": "Some of these results are doubtful; see the notes after them.", "values": {"sites": {"La1": {"Vzz_1e21_V_per_m2": -5.58, "asymmetry": 0.17, "isotope": "139La", "quadrupole_coupling_size_MHz": 27.8, "highest_NQR_line_MHz": 5.94}, "La2": {"Vzz_1e21_V_per_m2": -3.76, "asymmetry": 0.24, "isotope": "139La", "quadrupole_coupling_size_MHz": 18.7, "highest_NQR_line_MHz": 3.99}, "La3": {"Vzz_1e21_V_per_m2": -2.86, "asymmetry": 0.14, "isotope": "139La", "quadrupole_coupling_size_MHz": 14.3, "highest_NQR_line_MHz": 3.05}, "La4": {"Vzz_1e21_V_per_m2": -2.55, "asymmetry": 0.08, "isotope": "139La", "quadrupole_coupling_size_MHz": 12.7, "highest_NQR_line_MHz": 2.72}, "La5": {"Vzz_1e21_V_per_m2": 5.32, "asymmetry": 0.27, "isotope": "139La", "quadrupole_coupling_size_MHz": 26.5, "highest_NQR_line_MHz": 5.64}, "La6": {"Vzz_1e21_V_per_m2": 11.9, "asymmetry": 0.31, "isotope": "139La", "quadrupole_coupling_size_MHz": 59.2, "highest_NQR_line_MHz": 12.6}, "Ir1": {"Vzz_1e21_V_per_m2": 19.5, "asymmetry": 0.6, "Vzz_axis": "at 46° to its shortest bond (to La)", "isotope": "191Ir", "quadrupole_coupling_size_MHz": 384, "highest_NQR_line_MHz": 204}, "Ir2": {"Vzz_1e21_V_per_m2": -17.3, "asymmetry": 0.08, "Vzz_axis": "towards a neighbouring La", "isotope": "191Ir", "quadrupole_coupling_size_MHz": 341, "highest_NQR_line_MHz": 170}, "Ir3": {"Vzz_1e21_V_per_m2": -17.1, "asymmetry": 0.92, "Vzz_axis": "at 15° to its shortest bond (to Zn)", "isotope": "191Ir", "quadrupole_coupling_size_MHz": 338, "highest_NQR_line_MHz": 191}, "Zn1": {"Vzz_1e21_V_per_m2": -2.26, "asymmetry": 0.66, "isotope": "67Zn", "quadrupole_coupling_size_MHz": 6.66, "highest_NQR_line_MHz": 1.86}, "Zn2": {"Vzz_1e21_V_per_m2": 4.91, "asymmetry": 0.11, "isotope": "67Zn", "quadrupole_coupling_size_MHz": 14.5, "highest_NQR_line_MHz": 4.33}}}, "structure": {"cell": {"a": 12.087, "b": 9.031, "c": 7.875, "beta": 110.2}, "sites": [["La", "2a", 0, 0, 0], ["La", "2a", 0.003, 0, 0.5269], ["La", "2a", 0.4819, 0, 0.9905], ["La", "2a", 0.4994, 0, 0.5339], ["La", "4b", 0.2218, 0.2335, 0.8767], ["La", "4b", 0.2425, 0.2251, 0.3877], ["Ir", "2a", 0.2642, 0, 0.6504], ["Ir", "2a", 0.278, 0, 0.1557], ["Ir", "4b", 0.4533, 0.2575, 0.7378], ["Zn", "2a", 0.779, 0, 0.1625], ["Zn", "2a", 0.7863, 0, 0.6493]], "relaxed_in": "r²SCAN", "starting_structure": "a calculated one from the Alexandria database"}, "ground_state": {"method": "r²SCAN", "program": "dft", "energy_above_hull_meV_per_atom": 51, "magnetic_order": "none"}, "notes_on_the_results": {"notes": ["By Löwdin's projections in the DFT code, Ir1's d orbitals hold 8.06 electrons, and dxy + dx²−y² − (dxz + dyz)/2 − dz² is −0.02, with z along the axis of Vzz; Ir2's d orbitals hold 8.14 electrons, and dxy + dx²−y² − (dxz + dyz)/2 − dz² is −0.01, with z along the axis of Vzz; Ir3's d orbitals hold 8.09 electrons, and dxy + dx²−y² − (dxz + dyz)/2 − dz² is −0.03, with z along the axis of Vzz. These counts move charge from anions to cations, so they compare only between sites with like neighbours, and to about 0.03 electron. A positive imbalance makes Vzz more positive, but uneven p orbitals, which aren't counted, often outweigh it.", "The gradient at Ir1, Ir2 and Ir3 is less sure than the known error says.", "At La1, La2, La3, La4, La5, La6, Zn1 and Zn2, a coarser mesh of k-points may change the gradient by up to a quarter, or by 0.04 × 10²¹ V/m² where it is small.", "Where the asymmetry is near 1, Vzz's sign and axis say little."]}, "run_times": {"this_property": ["r²SCAN single point with electric field gradients (14 atoms, 480 k-points): 3.4 min on 16 vCPUs (Intel Xeon).", "r²SCAN single point with electric field gradients on a coarser k-mesh as a check (14 atoms, 216 k-points): 2.0 min on 4 vCPUs (Intel Xeon).", "r²SCAN single point (14 atoms, 216 k-points): 2.5 min on 16 vCPUs (Intel Xeon).", "Together these used 1.7 vCPU-hours."]}}